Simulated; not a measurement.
{"formula": "AgAlO2", "space_group": "I-42d", "property": "band gap", "method": {"name": "HSE06, without phonons or spin–orbit coupling, but for the values that name the coupling", "program": "dft", "known_error": "In our tests on 80 compounds of Cu or Ag, HSE06 missed the measured gap by 0.35 eV on average, and was usually too narrow."}, "notes": ["Coordinates of k are in the reciprocal axes of the conventional cell."], "structure": {"cell": {"a": 4.981, "c": 8.158}, "sites": [["Ag", "4a", 0, 0, 0], ["Al", "4b", 0, 0, 0.5], ["O", "8d", 0.3572, 0.25, 0.125]], "relaxed_in": "r²SCAN", "starting_structure": "a guess, made by putting other elements into a known structure and scaling its cell"}, "values": {"band_gap_eV": 2.32, "gap_type": "indirect", "valence_top_at": "zone-boundary point k = (0.5, 0, 0.5)", "conduction_bottom_at": "Γ", "least_direct_gap_eV": 2.64, "least_direct_gap_at": "Γ", "band_gap_with_spin_orbit_eV": 2.28}, "measured": ["Measured on AgAlO2 (Pna21): band gap 2.95 eV (powder).", "Measured on AgAlO2 (β, cristobalite type): band gap 2.83 eV.", "Measured on AgAlO2 (Pna21): optical gap 2.95 eV (at an unstated temperature, on a powder)."], "ground_state": {"method": "r²SCAN", "program": "dft", "energy_above_hull_meV_per_atom": 84, "band_gap_eV": 1.17, "magnetic_order": "none"}, "notes_on_the_results": {"notes": ["The gap with spin–orbit coupling is HSE06's, less the 0.04 eV that the coupling takes from the gap in r²SCAN on this structure.", "The remaining notes are on the crystal's structure and ground state.", "The crystal lies 84 meV per atom above another structure of this formula, a measured one (COD 1509232) in space group P6_3/mmc."]}, "run_times": {"this_property": ["HSE06 single point with band energies (8 atoms, 6×6×6 k-mesh, bands at 2 k-points): 20 s on 16 vCPUs (AMD EPYC).", "r²SCAN+SOC single point with band energies (8 atoms, 5×5×5 k-mesh, with a search for the band edges over many further k-points): 11 s on 16 vCPUs (AMD EPYC).", "Together these used 8.3 vCPU-minutes.", "Of these, the runs added for a study of the band edges with spin–orbit coupling (methods run: r²SCAN+SOC) used 2.9 vCPU-minutes.", "A calculation may also rest on runs that weren't added for it."]}}